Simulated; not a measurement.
{"formula": "Ag2CdSnS4", "space_group": "I-42m", "property": "point defect", "of": {"defect": "N on S's site"}, "method": {"name": "DD-RSH-CAM supercell at one k-point, with the atoms held where r²SCAN+rVV10 left them after a search in PBEsol, and corrected for its size", "program": "VASP 6.6.1, with our DFT code for the band gap and the permittivities, and pydefect 0.10.1 for the correction", "known_error": "Four deep acceptors' levels were 0.4 to 1.2 eV deeper than measured."}, "notes": ["Charges from +1 to −1 were calculated, in a supercell of 48 atoms whose images lie 10.8 Å apart. There, at one mean-value k-point, away from Γ, VASP relaxed seven defect structures with PBEsol, and then, with r²SCAN+rVV10, the best at each charge that the defect held. A relaxation stops, often at its first step in the second functional, once it is predicted to gain under 4 meV more in the first or 8 meV in the second, and that gain is counted. One that runs out of steps may have up to 50 meV left. The size correction (after Kumagai and Oba) uses a static permittivity of 9.0 to 10.2 by axis.", "VASP then ran DD-RSH-CAM on four of the defect's structures and on the perfect cell, with the atoms held. Those are the states that were stable in r²SCAN or might become so, and the hybrid hasn't tested any other charge. The valence-band top is the perfect cell's highest level, moved by r²SCAN's step from its k-point to the true top, and the gap of 1.7 eV is DD-RSH-CAM's by our DFT code. These values leave out spin–orbit coupling, which narrows the ground state's gap by 0.03 eV. DD-RSH-CAM's share of exact exchange falls from 100% at short range to 14% at long range, which is the inverse of the crystal's electronic permittivity, and is half way between at 0.4 Å.", "Only the nearest neighbours are listed, so longer bonds may be left out.", "The remaining notes are on the crystal's structure and ground state.", "r²SCAN+rVV10 puts Cu's and Ag's filled d levels too high, so such a compound's gap is typically 0.6 to 1.1 eV too narrow, and can close."], "caution": "The crystal's structure or ground state is in some doubt; see the notes after the results.", "structure": {"cell": {"a": 5.705, "c": 11.887}, "sites": [["Ag", "4d", 0, 0.5, 0.25], ["Cd", "2a", 0, 0, 0], ["Sn", "2b", 0, 0, 0.5], ["S", "8i", 0.24, 0.24, 0.3784]], "relaxed_in": "r²SCAN+rVV10", "starting_structure": "a calculated one from the Alexandria database"}, "values": {"host_band_gap_eV": 1.74, "stable_charges": [0, -1], "transition_levels": [{"charges": "0/-1", "above_valence_band_eV": 1.02, "below_conduction_band_eV": 0.71}]}, "ground_state": {"method": "r²SCAN+rVV10", "program": "our DFT code", "energy_above_hull_meV_per_atom": 13, "magnetic_order": "none"}, "notes_on_the_results": {"notes": ["As the Fermi level rises through the gap, the defect's charge goes from 0 to −1. (0/−1) lies 1.02 eV above the valence-band top and 0.71 eV below the conduction-band bottom. No positive state was found to be stable in the gap (though the crossing (+1/0) lies only 0.41 eV inside the valence band).", "Counting from the valence-band top, the study from r²SCAN+rVV10's energies, in HSE06's gap of 1.3 eV, has (0/−1) at 0.81 eV. That puts (0/−1) 0.50 eV below HSE06's conduction-band bottom.", "At a charge of −1, it has 1 Sn at 1.99 Å, 1 Cd at 2.18 Å and 2 Ag at 2.21 Å, where S had 1 Sn at 2.42 Å, 2 Ag at 2.53 Å and 1 Cd at 2.55 Å. At a charge of 0, with one unpaired electron and 60% of the atoms' spin on one N, it has 1 Sn at 2.06 Å, 2 Ag at 2.18 Å and 1 Cd at 2.22 Å, where S had 1 Sn at 2.42 Å, 2 Ag at 2.53 Å and 1 Cd at 2.55 Å, and lies 0.3 Å off the site.", "The remaining notes are on the crystal's structure and ground state.", "Another structure of this formula, one from OQMD in space group Pc, lies 7 meV per atom below the crystal."]}, "run_times": {"this_property": ["Our DFT code, r²SCAN DFPT permittivity and Born charges with their ground state (8 atoms, 200 k-points, 600-point k-mesh for the density and further k-points of its own for the field's response): 33 s on 16 vCPUs (AMD EPYC).", "Our DFT code, RPA@r²SCAN dielectric matrix at one q-point with its ground state (8 atoms, 4 k-points, 807 empty bands, 150 eV screening cutoff): 17 s on 16 vCPUs (AMD EPYC).", "Our DFT code, DD-RSH-CAM single point (8 atoms, 75 k-points): 33 s on 16 vCPUs (AMD EPYC).", "Our DFT code, DD-RSH-CAM's screened stand-in single point with band energies (8 atoms, 75 k-points, bands at 1 k-point): 56 s on 16 vCPUs (AMD EPYC).", "Our DFT code, r²SCAN single point, 2 runs (8 atoms): 8 s (75 k-points) and 12 s (200 k-points) on 4 vCPUs (AMD EPYC).", "Our DFT code, r²SCAN single point with band energies, 3 runs (8 atoms): from 11 s (5×5×5 k-mesh, bands at 4 k-points) to 25 s (147 k-points, bands at 70 k-points) on 4 vCPUs (AMD EPYC), summing to 48 s.", "Our DFT code, HSE06 single point with band energies (8 atoms, 75 k-points, bands at 1 k-point): 40 s on 16 vCPUs (AMD EPYC).", "Our DFT code, r²SCAN DFPT Γ-point phonons, permittivity and Born charges with their ground state (8 atoms, 200 k-points, 600-point k-mesh for the density and further k-points of its own for the field's response): 59 s on 16 vCPUs (AMD EPYC).", "pydefect, finite-size charge corrections, 13 runs: 2 to 4 s each on 4 vCPUs (AMD EPYC), summing to 38 s.", "Its runs, timed or not, include those on the perfect crystal, and the semilocal search for the defect's structures."]}}